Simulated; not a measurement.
{"formula": "Ba2AcNpO6", "space_group": "P2_1/c", "property": "altermagnetism and spin splitting", "method": {"name": "r²SCAN+U (U = 1 eV on Np)", "program": "dft", "known_error": "Its classing of a given order agreed with a second analysis for all 137 antiferromagnets in our tests, so it is as sure as the calculated order and structure."}, "notes": ["In the calculated order, spins are opposed in all of the Np–Np pairs at 6.33 Å and in none at 6.37 Å. The real crystal's pattern can be another.", "The values leave out spin–orbit coupling.", "The remaining notes are on the crystal's structure and ground state.", "The moments on neptunium are the spins alone, without the orbital moment, which opposes the spin and is usually as large or larger. The real moments on neptunium, and their order, may be quite different, or they may vanish.", "With spin–orbit coupling a gap in r²SCAN+U is usually too narrow, so it needn't be nearer the real one than the gap without.", "r²SCAN+U can choose the wrong magnetic order, or give one to a crystal that really has none."], "caution": "The crystal's structure or ground state is in some doubt; see the notes after the results.", "structure": {"cell": {"a": 6.328, "b": 6.379, "c": 10.93, "beta": 124.83}, "sites": [["Ba", "4e", 0.2569, 0.0344, 0.7494], ["Ac", "2a", 0, 0, 0], ["Np", "2d", 0.5, 0, 0.5], ["O", "4e", 0.1735, 0.0347, 0.2685], ["O", "4e", 0.2718, 0.6888, 0.0444], ["O", "4e", 0.3642, 0.227, 0.0539]], "relaxed_in": "r²SCAN+U (U = 1 eV on Np)", "starting_structure": "a calculated one from the Alexandria database"}, "values": {"is_altermagnet": false, "largest_spin_moment_within_a_sphere_μB": 1.85, "best_other_order_less_best_altermagnet_meV_per_magnetic_atom": -0.7}, "ground_state": {"method": "r²SCAN+U", "program": "dft", "energy_above_hull_meV_per_atom": 7, "magnetic_order": "antiferromagnetic"}, "notes_on_the_results": {"notes": ["It isn't an altermagnet, since a translation takes one spin's atoms to the other's, which makes the two spins' bands the same at every k-point. Of the orders that were searched, the best altermagnet lies 0.7 meV per Np higher. That compares the best order of each sort on the structure and k-points of the search's rougher runs, and so leaves out what each gains by relaxing.", "The remaining notes are on the crystal's structure and ground state.", "The ground state's band edges weren't searched for again with spin–orbit coupling, so its gap with that may be too wide."]}}